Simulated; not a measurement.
{"formula": "NbBe2", "space_group": "Fd-3m", "property": "surface energy and work function", "of": {"face": "(1 0 0)", "terminations": ["2 Be, with Nb at 0.82 Å beneath it as cut", "Nb, with 2 Be at 0.82 Å beneath it as cut"]}, "method": {"name": "r²SCAN on a slab", "program": "dft", "known_error": "In our r²SCAN tests, work functions were 0.2 eV too low on average and up to 0.7 (37 faces of 16 crystals), and five elements' mean surface energies within 21% of measurement; compounds' are untested."}, "notes": ["The surface stress is rough: in our test on one face of a metal, it went from 0.8 to 1.9 N/m with the mesh and the thickness.", "The cut breaks 46.9 Nb–Be (2.71 Å), 18.8 Be–Be (2.31 Å) and 9.4 Nb–Nb (2.83 Å) bonds per nm², for the two new faces together.", "The slab's two sides differ, so its energy and stress are their means, and any pair of numbers is in the order of the terminations.", "The slab is bare and stoichiometric. A learned potential (PET-OMat) chose its cut and starting positions, from which r²SCAN relaxed it, with its middle held. A reconstruction may have been missed, and no other thickness was tried."], "values": {"mean_surface_energy_J_per_m2": 2.7, "work_function_eV": [4.33, 3.31], "mean_tensile_surface_stress_averaged_over_directions_N_per_m": 2.3, "outer_atoms_move_out_from_slab_middle_A": [{"Be": -0.28}, {"Nb": -0.16}]}, "structure": {"origin_choice": 2, "cell": {"a": 6.531}, "sites": [["Nb", "8a", 0.125, 0.125, 0.125], ["Be", "16d", 0.5, 0.5, 0.5]], "relaxed_in": "r²SCAN", "starting_structure": "a calculated one from the Materials Project", "slab": {"atoms": 30, "thickness_A": 16.3, "surface_cell": {"a": 4.62, "b": 4.62, "gamma": 90.0}}}, "ground_state": {"method": "r²SCAN", "program": "dft", "energy_above_hull_meV_per_atom": 20, "magnetic_order": "none"}, "notes_on_the_results": {"notes": ["Another cut of this face gives 2.56 J/m²."]}, "run_times": {"this_property": ["The learned potential PET-OMat, first guess at the structure, which DFT may not use (6 atoms): 7 s on 4 vCPUs (AMD EPYC).", "The learned potential PET-OMat, screening and relaxations of candidate slabs, 3 runs (at most 112 atoms): from 37 s (1 face) to 2.5 min (7 faces) on 16 vCPUs, summing to 4.2 min.", "r²SCAN relaxation in a fixed cell, 5 runs (cell with vacuum): from 14 s (24 atoms, 64 k-points, 5 steps) to 60 s (60 atoms, 36 k-points, 5 steps) on 16 vCPUs, summing to 3.2 min.", "r²SCAN single point, 6 runs: from 19 s (12 atoms, 1,620 k-points) to 71 s (60 atoms, 81 k-points, cell with vacuum) on 16 vCPUs (Intel Xeon), summing to 3.8 min.", "r²SCAN single point, 3 runs (6 atoms): from 22 s (2,880 k-points) to 59 s (3,132 k-points) on 4 vCPUs (Intel Xeon), summing to 1.9 min.", "Together these used 3.1 vCPU-hours.", "These runs were for 5 cuts of its faces together."]}}